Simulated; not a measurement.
{"material": "amorphous Al₅₈Si₃₅Ba₇ oxide", "nominal_atomic_percent": {"Al": 21.97, "Ba": 2.65, "O": 62.12, "Si": 13.26}, "how_its_cells_were_made": "The learned potential PET-MAD-S 1.6 cooled 6 melts of about 100 atoms (starting temperature 3600 to 4300 K) at 79 to 94 K/ps, with its pressure corrected to DFT's, to 45% of their starting temperature, and then to 300 K in a few ps. VASP, in r²SCAN+rVV10 without spin, then relaxed each glass's atoms and volume at 0 K. Springs kept the hot anions from pairing. So fast a quench leaves more disorder than a real glass has, and the composition may really crystallise or unmix.", "cell": "Number 1 of 6. One cell's values scatter about the glass's.", "atoms_in_the_cell": {"Al": 22, "Ba": 3, "O": 62, "Si": 13}, "structure": {"method": "A learned potential's quench, last relaxed in r²SCAN+rVV10 by our DFT code.", "cubic_cell_side_angstrom": 10.861, "positions_angstrom": {"Al": [[5.59, 9.32, 2.06], [2.69, 9.14, 5.54], [3.89, 0.87, 0.52], [8.26, 5.15, 3.77], [5.85, 4.76, 5.37], [0.22, 5.65, 4.26], [6.54, 2.37, 3.4], [8.69, 2.75, 1.98], [3.64, 3.28, 3.67], [10.21, 5.8, 8.3], [8.22, 7.53, 1.88], [9.19, 10.42, 6.75], [10.34, 5.06, 1.19], [3.26, 6.21, 4.53], [1.8, 1.06, 8.95], [2.17, 5.14, 1.61], [4.29, 0.53, 4.24], [1.88, 5.53, 7.18], [4.22, 0.56, 7.35], [6.42, 1.11, 0.3], [6.88, 1.58, 5.92], [7.21, 7.46, 9.26]], "Ba": [[6.33, 8.41, 5.29], [8.95, 2.62, 9.19], [3.32, 8.68, 9.26]], "O": [[4.86, 2.14, 8.09], [10.36, 6.22, 10.75], [9.65, 0.08, 5.17], [5.37, 10.69, 0.85], [0.91, 4.96, 8.75], [6.96, 8.36, 2.63], [9.69, 0.14, 8.34], [0.34, 6.78, 7.21], [5.26, 10.39, 8.42], [2.74, 2.28, 4.83], [3.38, 9.89, 6.9], [5.13, 10.02, 3.57], [8.83, 10.38, 2.63], [2.49, 3.91, 6.92], [1.06, 4.28, 0.41], [5.15, 0.79, 5.81], [8.53, 2.42, 6.34], [2.82, 0.58, 1.83], [2.58, 6.55, 0.48], [4.63, 8.11, 1.22], [7.44, 0.14, 7.03], [0.33, 2.71, 6.06], [10.18, 7.06, 4.73], [7.86, 7.47, 0.1], [9.73, 8.4, 1.26], [8.78, 6.64, 8.92], [1.03, 8.81, 5.74], [5.58, 7.03, 8.98], [4.28, 4.76, 4.53], [3.21, 0.64, 9.84], [0.59, 5.34, 2.58], [10.2, 8.6, 9.57], [9.67, 1.9, 3.13], [3.06, 3.79, 2.18], [1.7, 5.7, 5.25], [9.98, 10.76, 0.16], [2.65, 10.4, 4.17], [7.61, 3.73, 3.0], [4.83, 1.97, 3.26], [5.64, 5.52, 6.88], [7.0, 5.88, 4.65], [5.05, 2.23, 10.79], [8.9, 5.98, 2.34], [9.36, 8.69, 6.62], [3.72, 7.74, 5.17], [9.59, 4.46, 7.36], [6.3, 3.09, 5.15], [0.47, 10.39, 2.46], [7.48, 9.08, 8.77], [3.32, 6.23, 7.99], [1.11, 10.34, 9.21], [9.71, 4.46, 4.72], [2.36, 1.36, 7.28], [3.05, 6.45, 2.83], [0.7, 2.37, 9.4], [5.2, 4.48, 9.25], [7.28, 1.76, 1.62], [7.42, 1.01, 4.25], [2.29, 8.8, 1.97], [9.36, 3.67, 0.72], [7.27, 0.72, 9.69], [2.98, 3.41, 9.71]], "Si": [[1.42, 3.79, 9.79], [2.07, 10.27, 2.62], [1.97, 2.59, 6.23], [6.83, 10.51, 8.53], [8.99, 0.63, 3.84], [9.46, 7.48, 10.43], [10.43, 10.19, 9.53], [10.02, 9.99, 1.62], [4.86, 5.75, 8.25], [4.52, 3.01, 9.38], [3.21, 7.51, 1.61], [10.64, 7.89, 6.04], [9.73, 3.45, 6.08]]}}, "density": {"method": "The volume that VASP's r²SCAN+rVV10 gave after the learned potential's quench.", "known_error": "It was 4% from the measured density (root mean square) in 45 oxide glasses and dense films.", "g_per_cm3": 3.06}, "thermal_conductivity": {"method": "Calculated by the harmonic theory of Allen and Feldman, in r²SCAN+rVV10 without spin, by our plane-wave PAW DFT code. That relaxed the cell's atoms again at its volume, to 0.003 eV/Å, and found its force constants by perturbation theory, at 500 eV and Γ. They were interpolated to 4×4×4 wavevectors, with the long-ranged forces of the Born charges. A mode's diffusivity sums its couplings to the others by the heat flux, and we gave that sum's delta function a Gaussian's standard deviation of 1.5 meV, which is four spacings of the lower half of the modes. The modes have Bose–Einstein statistics, and the structure is frozen at every temperature. Anharmonicity, the long free paths of sound waves, any electrons' heat and a film's interfaces are left out.", "known_error": "It usually reads low, and it failed its check on films. For about 55 bulk oxide glasses at room temperature, it gave a median 0.8 of the measured value, and 0.65 to 1.1 for eight in ten. About a quarter of those were measured as diffusivities, which we multiplied by our own heat capacities. For 19 oxide and nitride films the median was 0.8 too, but that range was 0.5 to 1.6, and it predicted the changes between one laboratory's films no better than assuming none. In–Zn and In–Ga–Zn oxides read 0.45 to 0.75, and no oxide of Hf or Zr could be checked. Other temperatures are nearly unchecked, and the cold values can be much lower still, as Si₃N₄'s was at 100 K.", "at_300_k_w_per_m_k": 0.984, "along_x_y_and_z_at_300_k_w_per_m_k": [0.96, 1.03, 0.96], "by_temperature_w_per_m_k": {"100 K": 0.433, "150 K": 0.639, "200 K": 0.79, "250 K": 0.902, "300 K": 0.984, "400 K": 1.09, "500 K": 1.16, "600 K": 1.2}}, "dielectric_response": {"method": "Perturbation theory in r²SCAN+rVV10 by our DFT code, on a shifted 2×2×2 mesh, with the ions' part from the harmonic modes at Γ. One soft mode can dominate that part in a cell.", "known_error": "These weren't themselves checked against measurements. In 356 oxide cells both constants were a median 2% above those of a method in VASP, whose static constant erred by about 25% against measured oxides. That one was 1.6 to 1.8 times too high for five of nine films with much La or Zr, and only 0.4 to 0.6 of the four highest measured constants, those of Nb₂O₅, SrTa₂O₆, LaLuO₃ and a bismuth borate.", "electronic_dielectric_constant": 2.59, "static_dielectric_constant": 7.07, "mean_born_charges_e": {"Al": 2.71, "Ba": 2.64, "O": -1.76, "Si": 3.2}}, "run_times": ["r²SCAN+rVV10 relaxation, perturbation theory with a field and Allen–Feldman sums in our DFT code (100 atoms): 359 s on 16 vCPUs (AMD EPYC)."]}